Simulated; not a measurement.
{"formula": "Ca2ScPd2", "space_group": "P4/mbm", "property": "relaxed structure and formation energy", "method": {"name": "r²SCAN", "program": "dft", "known_error": "On alloys and other crystals with few anions or none in our tests, it missed measured formation enthalpies by 0.05 eV per atom and volumes by 1.5% on average. Its competing phases and elements may have used any of our builds. Put on one zero, their energies agreed within 0.13 meV per atom in nine of ten, but about one magnetic run in fifty ended in another state."}, "notes": ["A learned potential took the relaxation's first steps, and DFT finished it. No distortion of lower symmetry was looked for, except any that an order of spins or orbitals brings, so the crystal may be unstable against one.", "The hull is built from a list of measured and predicted phases of these elements, in the same method. Most of those were relaxed by a learned potential and then loosely by DFT, which in a few left the potential's cell as it was.", "In our tests the cohesive energies of 22 transition metals missed by 0.4 eV per atom on average, and a compound carries its elements' errors in proportion.", "The states at the Fermi level are averaged over about 0.1 eV.", "The formation energy is relative to fcc Ca, hcp Sc (ferromagnetic in r²SCAN, unlike the real metal; the moments lower that metal by about 40 meV per Sc atom) and fcc Pd (ferromagnetic in r²SCAN, unlike the real metal; the moments lower that metal by about 10 meV per Pd atom).", "Our list of phases has no other structure of this formula, so none was compared."], "values": {"formation_energy_eV_per_atom": -0.587, "energy_above_hull_meV_per_atom": 102, "cohesive_energy_eV_per_atom": 3.87, "band_gap_eV": 0.0, "states_at_fermi_level_per_eV_per_atom": 0.64, "unenhanced_sommerfeld_coefficient_mJ_per_K2_per_mol_of_atoms": 1.5, "density_g_per_cm3": 4.83, "volume_Å3_per_atom": 23.22, "magnetic_order": "none", "dimensions_of_bonding": 3, "is_polar": false, "nearest_neighbours_Å": {"Pd–Pd": 2.75, "Sc–Pd": 2.81, "Ca–Pd": 3.0}, "neighbours": {"Ca": "6 Pd (2 at 3.00 and 4 at 3.13 Å), 1 Ca at 3.44 Å and 4 Sc at 3.49 Å", "Sc": "4 Pd at 2.81 Å and 8 Ca at 3.49 Å [cuboctahedron]", "Pd": "1 Pd at 2.75 Å, 2 Sc at 2.81 Å and 6 Ca (2 at 3.00 and 4 at 3.13 Å)"}, "lowest_mixture_of_other_formulas": [{"formula": "Ca7Pd3", "space_group": "Pnma", "share_of_atoms": 0.4, "formation_energy_eV_per_atom": -0.503, "structure_is_by_analogy": true}, {"formula": "ScPd", "space_group": "Pm-3m", "share_of_atoms": 0.4, "formation_energy_eV_per_atom": -0.908, "structure_is_from": "the Materials Project"}, {"formula": "Ca3Pd2", "space_group": "R-3", "share_of_atoms": 0.2, "formation_energy_eV_per_atom": -0.621, "structure_is_from": "the Materials Project"}], "energy_above_that_mixture_meV_per_atom": 102}, "structure": {"cell": {"a": 7.224, "c": 4.45}, "sites": [["Ca", "4g", 0.1681, 0.6681, 0], ["Sc", "2b", 0, 0, 0.5], ["Pd", "4h", 0.3652, 0.8652, 0.5]], "relaxed_in": "r²SCAN", "before_relaxation": {"source": "a calculated one from the Alexandria database", "space_group": "P4/mbm", "cell": {"a": 7.264, "c": 4.459}, "sites": [["Ca", "4g", 0.168, 0.668, 0], ["Sc", "2b", 0, 0, 0.5], ["Pd", "4h", 0.3639, 0.8639, 0.5]]}}, "notes_on_the_results": {"notes": ["No lower state came from starting with parallel or opposed spins."]}, "run_times": {"relaxation_and_ground_state": ["The learned potential PET-MAD, first guess at the structure, which DFT may not use (10 atoms): 9 s on 4 vCPUs (Intel Xeon).", "r²SCAN single point, 7 runs (10 atoms): from 9 s (144 k-points, light settings) to 19 s (384 k-points) on 4 vCPUs (AMD EPYC), summing to 1.8 min.", "r²SCAN single point, 4 runs (20 atoms, 72 k-points, spin-polarised, light settings): 15 to 18 s each on 16 vCPUs (AMD EPYC), summing to 64 s.", "r²SCAN relaxation (10 atoms, 160 k-points, 4 steps): 17 s on 4 vCPUs (AMD EPYC).", "r²SCAN single point with band energies (10 atoms, 192 k-points, bands at 118 k-points): 9 s on 16 vCPUs (AMD EPYC).", "Together these used 28 vCPU-minutes."]}}